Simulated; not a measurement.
{"formula": "Na2SrGeS4", "space_group": "R3c", "property": "relaxed structure and ground state", "method": {"name": "MS2", "program": "VASP 6.6.1", "in_general": "The crystal is relaxed with density functional theory in VASP, a plane-wave PAW code, using MS2, a meta-GGA functional, with spin. DFT starts from a learned potential's guess (PET-MAD or PET-OMat) where that lies near the starting structure, and from the starting structure too where the guess goes far. A few collinear magnetic orders are tried wherever a moment survives, and the relaxation keeps the starting symmetry unless such an order lowers it. All this is at 0 K, for perfectly ordered crystals, without zero-point energy, spin–orbit coupling, a Hubbard U or long-range dispersion forces. VASP gives the energies, forces and stresses, and our own optimiser moves the atoms and the cell, with the stress corrected for the finite cutoff. In our tests, runs on one structure settled in states up to 0.17 eV per atom apart, and volumes were up to 8% too small."}, "values": {"volume_Å3_per_atom": 23.22, "density_g_per_cm3": 2.99, "formation_energy_eV_per_atom": -1.313, "band_gap_eV": 3.3, "least_direct_gap_eV": 3.3, "magnetic_order": "none"}, "structure": {"cell": {"a": 23.603, "c": 6.93}, "sites": [["Na", "18b", 0.0067, 0.4647, 0], ["Na", "18b", 0.0678, 0.3581, 0.8112], ["Sr", "18b", 0.1453, 0.0104, 0.2716], ["Ge", "18b", -0.0003, 0.191, 0.7753], ["S", "18b", 0.002, 0.2534, 0.5308], ["S", "18b", 0.0083, 0.1065, 0.6796], ["S", "18b", 0.0738, 0.2536, 0.9896], ["S", "18b", 0.1854, 0.426, 0.609]], "relaxed_in": "MS2", "starting_structure": "a measured one from the Crystallography Open Database", "before_relaxation": {"space_group": "R3c", "cell": {"a": 23.543, "c": 6.946}, "sites": [["Na", "18b", 0.0043, 0.465, 0], ["Na", "18b", 0.0636, 0.3544, 0.8247], ["Sr", "18b", 0.1475, 0.0087, 0.2852], ["Ge", "18b", 0.0008, 0.1892, 0.7867], ["S", "18b", 0.0023, 0.2504, 0.5418], ["S", "18b", 0.0067, 0.1022, 0.6912], ["S", "18b", 0.0779, 0.2486, 0.9951], ["S", "18b", 0.1849, 0.4273, 0.6203]]}}, "measured": ["Measured at an unlisted temperature: a = 23.543 Å and c = 6.946 Å (Wu et al., Chemical Science, 2019; COD 1550650). The relaxed volume is 0.3% larger. In the measured cell, the relaxed fractional coordinates put every atom within 0.19 Å of its measured place."], "notes_on_the_results": {"notes": ["Relaxed Na₂SrGeS₄: space group R3c, 48 atoms in the primitive cell, 23.22 Å³ per atom, 2.99 g/cm³", "Neighbours: Na1 has 6 S at 2.80 to 3.00 Å [NaS₆ octahedron, angles 78 to 99°]. Na2 has 6 S at 2.79 to 3.28 Å. Sr has 7 S at 2.99 to 3.21 Å. Ge has 4 S at 2.20 to 2.23 Å [GeS₄ tetrahedron, angles 103 to 114°]. S1 has 1 Ge at 2.23 Å, 5 Na at 2.87 to 3.28 Å and 1 Sr at 3.21 Å. S2 has 1 Ge at 2.20 Å and 3 Sr (1 at 2.99, 1 at 3.02 and 1 at 3.05 Å). S3 has 1 Ge at 2.21 Å, 4 Na (2 at 2.83, 1 at 2.84 and 1 at 3.10 Å) and 1 Sr at 3.17 Å. S4 has 1 Ge at 2.22 Å, 3 Na (1 at 2.79, 1 at 2.80 and 1 at 3.00 Å) and 2 Sr at 3.11 Å. The shortest Na–Na distance is 3.35 Å, Na–Ge 3.41 Å, Na–Sr 3.64 Å and Sr–Ge 3.65 Å.", "DFT ends in this structure both from the starting structure and from a learned potential's guess.", "Formation energy: −1.313 eV per atom, from bcc Na (space group Im-3m), fcc Sr (space group Fm-3m), Ge (space group Fd-3m) and orthorhombic S₈ (space group Fddd).", "Magnetism: no moments survive from a start with parallel spins.", "Band gap (MS2): 3.30 eV, direct, at Γ."]}, "run_times": {"this_calculation": ["The learned potential PET-MAD, first guess at the structure, which DFT may not use (48 atoms): 16 s on 4 vCPUs (Intel Xeon).", "VASP, MS2 single point, 3 runs (48 atoms): from 11 min (20 k-points) to 19 min (5 k-points, spin-polarised, light settings) on 16 vCPUs (AMD EPYC), summing to 45 min.", "The learned potential PET-OMat, finite-difference Hessian to precondition DFT's relaxation, 2 runs (48 atoms): 15 to 17 s each on 4 vCPUs (Intel Xeon).", "VASP, MS2 relaxation, 2 runs (48 atoms): 40 min (5 k-points, 3 steps) and 47 min (4 k-points, 6 steps) on 16 vCPUs (AMD EPYC).", "VASP, MS2 single point with band energies (48 atoms, 8 k-points, bands at 29 k-points): 39 min on 16 vCPUs (Intel Xeon).", "Together these used 46 vCPU-hours."]}}